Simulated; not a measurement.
{"material": "amorphous SiO₂/largely crystalline HfO₂ with an oxide layer of 75% Ge and 25% Sc", "family": "dipole layers between amorphous silica and largely crystalline hafnia", "design": {"dopant": "Ge", "codopant": "Sc", "share": 25}, "added_cations_1e14_per_cm2": {"Ge": 5.44, "Sc": 1.81}, "method": "Learned potentials made this structure. NEP89 quenched the two films, and PET-MAD relaxed them, and then, with every mass set to 25 u, melted the middle of the stack at 5000 K, held it at 3200 K for 4.5 ps, cooled it to 1400 K in 9 ps and then to 100 K, and relaxed it. r²SCAN at 500 eV (PAW, Γ point, dipole correction) then relaxed it for up to 12 steps, towards 0.12 eV/Å. Atoms tagged 0 stayed where the potentials put them, and those tagged 2 moved as one body. The undoped stacks' and crystalline oxides' values were calculated beforehand in the DFT code, with the same PAW files. A threshold shift is the vacuum step of a blank, which is the same stack with a layer of HfO₂, less this stack's.", "check_against_measurements": "This method missed its check: for six elements, differences between mean shifts were 0.32 V off, where 0.25 was allowed and predicting no change gives 0.44. That supports a large change's direction, and not its size. The other quantities are unchecked. No measured shift was compared for Ge. Measured with Sc alone, in other stacks: −0.05 V for a whole film of its oxide, with fixed charge taken out (Adachi et al., ECS Transactions 11(4), 157, 2007).", "limits": "There is no silicon channel, gate metal or fixed charge, and the layer was put at the interface by hand. The potentials have no explicit long-range electrostatics. PET-MAD's energies favour large dipoles more than r²SCAN's do, so it probably exaggerates differences between layers. The slab's free faces can set its gap. The melt's height is fixed by an assumed volume for each oxide, which the added thickness mostly repeats.", "note": "This is one small glass. Its step scatters from glass to glass by 0.6 to 1.2 V, depending on the layer, so only the mean of many is a prediction. A state's shares are as the DFT code divides it among the atoms, and another division would give other shares.", "zero_of_the_shifts": "The blank only adds HfO₂ to HfO₂, which should shift nothing, yet its vacuum step lies 0.26 ± 0.05 V from that of the stack with no layer, for an unknown cause. So the zero of these shifts is unsure by about that much, and those from the blank were mostly more negative than the measured ones. This layer's mean shift is negative from the blank and positive from the stack with no layer, so the calculation doesn't show which way it moves a threshold.", "threshold_shift_of_all_cells_V": {"mean": -0.176, "standard_error": 0.079, "cells": 125, "mean_from_the_stack_with_no_layer": 0.093}, "r2SCAN": {"vacuum_step_hafnia_less_silica_eV": -1.149, "slab_gap_eV": 3.801, "highest_filled_state_shares": {"O": 0.96, "Si": 0.0, "Hf": 0.04, "Ge": 0.0, "Sc": 0.0}, "lowest_empty_state_shares": {"O": 0.55, "Si": 0.01, "Hf": 0.13, "Ge": 0.27, "Sc": 0.03}, "threshold_shift_V": 0.353, "largest_force_left_eV_per_angstrom": 0.069, "dopants": {"Ge": {"effective_coordination_number": 3.98, "oxygen_bond_angstrom": 1.756, "share_of_its_oxygens_on_Si": 0.3, "share_of_its_oxygens_on_Hf": 0.5}, "Sc": {"effective_coordination_number": 4.57, "oxygen_bond_angstrom": 2.05, "share_of_its_oxygens_on_Si": 0.5, "share_of_its_oxygens_on_Hf": 0.5}}, "Si_O_Si_bridges": 43, "oxygens_on_one_Si": 10, "O_O_bonds": 0}, "structure_from_the_learned_potentials": {"cell_angstrom": [10.5, 10.5, 29.0], "elements": "O Si O O Si O O O Si O O O Si Si O O Si O O Si Si Si O O O O O O O Si Si O O Si O Si Si O Si O O O O O O O Si O O Si O Si O Si O Si O O O Si O O O Si O O Si Si O O O O O O Hf O O Hf O Hf O Hf O O Hf O O O O O O Hf O O Hf Hf O O Hf O Hf O O O O O O Hf Hf Hf O Hf O Hf Hf O Hf O O O O Hf O O O Hf Hf O O Hf O O O Hf O O Hf O O O Hf O O O Ge O Ge O Ge Sc O Ge O Ge O O O O O Sc O O O O O Ge O", "tags": "11101001111001111000000001101101110011010000100011111010011010010000101122212222121121212211212111112211211111222112112211221221122212111222122111111111111111111111111", "positions_angstrom": [[0.826, 9.76, 12.341], [10.252, 10.331, 11.287], [6.002, 6.207, 9.132], [5.727, 4.44, 7.377], [3.131, 8.218, 11.128], [9.86, 3.636, 5.978], [4.069, 10.345, 7.716], [7.77, 8.233, 10.718], [0.23, 4.015, 14.15], [6.878, 3.889, 9.76], [7.714, 8.339, 13.44], [3.89, 1.062, 5.374], [5.192, 7.603, 6.162], [6.13, 1.047, 11.01], [0.575, 5.567, 10.312], [3.167, 5.792, 9.207], [1.63, 6.371, 9.384], [2.062, 2.992, 5.726], [9.553, 6.292, 6.136], [6.739, 4.906, 8.535], [4.602, 10.347, 6.171], [10.162, 10.208, 6.604], [0.714, 2.523, 7.914], [4.682, 3.587, 5.29], [3.867, 2.398, 7.632], [8.87, 10.31, 12.155], [2.601, 1.34, 12.8], [0.279, 1.008, 5.806], [8.923, 2.356, 9.098], [8.615, 8.709, 9.412], [3.622, 2.554, 6.013], [1.874, 7.814, 10.155], [4.832, 1.576, 11.803], [7.675, 9.208, 12.011], [6.201, 0.14, 6.338], [4.479, 6.776, 9.005], [0.861, 9.245, 13.892], [0.258, 1.182, 10.483], [4.22, 1.172, 8.658], [3.108, 1.294, 9.882], [7.399, 4.626, 5.402], [4.439, 8.884, 5.464], [8.222, 4.952, 7.849], [5.248, 6.187, 5.367], [5.667, 1.071, 9.425], [1.017, 6.368, 7.843], [5.783, 4.693, 5.785], [9.318, 7.638, 8.471], [9.254, 6.331, 12.356], [10.124, 5.227, 11.599], [3.376, 9.775, 11.444], [3.401, 0.888, 11.445], [9.34, 4.611, 14.871], [8.778, 4.847, 6.302], [6.363, 10.1, 11.723], [7.301, 9.563, 6.841], [8.658, 9.953, 6.062], [0.641, 4.687, 12.758], [4.707, 2.574, 17.991], [10.303, 7.266, 7.227], [7.443, 1.941, 11.252], [10.142, 0.188, 8.158], [4.367, 7.405, 7.532], [8.147, 3.071, 10.329], [7.586, 9.566, 8.444], [0.325, 8.695, 6.573], [10.347, 1.604, 8.925], [0.586, 2.57, 6.298], [9.16, 3.986, 11.156], [6.732, 8.081, 6.439], [9.94, 9.296, 10.121], [4.437, 7.801, 10.26], [8.754, 9.499, 21.696], [5.254, 6.776, 21.895], [1.755, 8.25, 23.281], [8.266, 7.65, 18.861], [3.496, 1.854, 23.705], [0.001, 0.414, 22.175], [5.247, 4.246, 21.699], [0.001, 5.662, 22.182], [7.533, 1.55, 15.86], [5.256, 8.249, 23.286], [3.502, 5.108, 19.766], [10.122, 2.227, 16.424], [7.002, 0.412, 22.182], [3.253, 7.319, 15.752], [7.0, 1.852, 23.71], [4.087, 4.908, 16.742], [0.004, 9.545, 23.648], [1.752, 6.775, 21.893], [2.417, 9.506, 14.35], [7.344, 6.452, 17.516], [1.751, 1.526, 21.889], [4.684, 0.53, 15.061], [8.748, 2.998, 23.286], [1.516, 4.41, 19.579], [1.435, 0.314, 17.964], [1.688, 2.994, 18.189], [3.462, 6.757, 17.632], [3.609, 0.444, 20.018], [1.748, 2.998, 23.282], [7.007, 9.545, 23.658], [6.795, 4.433, 17.594], [9.018, 10.392, 17.834], [3.504, 7.106, 23.705], [7.056, 5.405, 20.02], [5.425, 6.585, 18.205], [5.451, 1.163, 19.443], [8.48, 3.892, 19.64], [0.031, 1.65, 18.439], [0.001, 1.851, 23.706], [3.502, 5.663, 22.18], [8.753, 6.776, 21.894], [1.915, 9.71, 19.461], [8.349, 3.517, 16.438], [8.751, 1.529, 21.893], [10.278, 6.767, 18.191], [1.597, 5.833, 17.954], [3.506, 9.548, 23.656], [0.005, 7.103, 23.709], [8.55, 2.465, 18.212], [8.85, 9.4, 19.638], [5.259, 9.496, 21.7], [5.252, 1.525, 21.896], [10.435, 5.637, 20.018], [8.755, 8.249, 23.283], [7.001, 5.661, 22.183], [9.067, 5.011, 17.914], [3.013, 8.308, 18.704], [3.501, 0.412, 22.179], [6.992, 4.294, 23.66], [1.758, 9.497, 21.695], [7.214, 9.101, 16.083], [5.248, 3.0, 23.284], [10.392, 3.074, 19.902], [9.245, 7.048, 16.488], [5.413, 4.494, 19.192], [8.743, 4.248, 21.702], [7.006, 7.102, 23.71], [1.749, 4.247, 21.699], [5.479, 1.967, 16.162], [10.494, 4.294, 23.656], [3.497, 4.297, 23.657], [6.521, 2.866, 19.847], [6.539, 8.184, 14.765], [10.429, 2.439, 13.779], [7.61, 0.096, 16.875], [10.409, 10.25, 14.808], [3.128, 0.62, 14.333], [2.566, 3.448, 16.447], [6.767, 6.594, 15.486], [3.749, 7.279, 14.086], [0.383, 7.77, 14.178], [0.34, 1.39, 15.088], [6.026, 0.433, 17.608], [0.21, 8.427, 19.22], [6.496, 3.688, 15.274], [2.934, 7.407, 12.548], [2.072, 1.51, 15.472], [9.252, 6.745, 14.312], [1.389, 4.269, 15.216], [7.107, 0.097, 20.029], [4.104, 3.07, 15.091], [10.411, 0.299, 20.072], [5.043, 8.484, 13.985], [4.983, 4.643, 15.202], [4.558, 5.688, 13.901]]}, "structure_after_r2SCAN": {"cell_angstrom": [10.5, 10.5, 29.0], "elements": "O Si O O Si O O O Si O O O Si Si O O Si O O Si Si Si O O O O O O O Si Si O O Si O Si Si O Si O O O O O O O Si O O Si O Si O Si O Si O O O Si O O O Si O O Si Si O O O O O O Hf O O Hf O Hf O Hf O O Hf O O O O O O Hf O O Hf Hf O O Hf O Hf O O O O O O Hf Hf Hf O Hf O Hf Hf O Hf O O O O Hf O O O Hf Hf O O Hf O O O Hf O O Hf O O O Hf O O O Ge O Ge O Ge Sc O Ge O Ge O O O O O Sc O O O O O Ge O", "tags": "11101001111001111000000001101101110011010000100011111010011010010000101122212222121121212211212111112211211111222112112211221221122212111222122111111111111111111111111", "positions_angstrom": [[0.798, 9.775, 12.289], [10.22, 10.35, 11.258], [6.002, 6.208, 9.134], [5.727, 4.44, 7.377], [3.093, 8.297, 11.028], [9.86, 3.636, 5.978], [4.069, 10.345, 7.716], [7.73, 8.253, 10.695], [0.231, 4.137, 14.066], [6.876, 3.891, 9.757], [7.634, 8.378, 13.397], [3.89, 1.062, 5.374], [5.192, 7.603, 6.162], [6.107, 1.102, 11.007], [0.586, 5.62, 10.266], [3.174, 5.796, 9.219], [1.649, 6.405, 9.352], [2.062, 2.992, 5.726], [9.553, 6.292, 6.136], [6.739, 4.906, 8.535], [4.602, 10.347, 6.171], [10.162, 10.208, 6.604], [0.714, 2.523, 7.914], [4.682, 3.587, 5.29], [3.867, 2.398, 7.632], [8.835, 10.327, 12.121], [2.492, 1.425, 12.662], [0.279, 1.008, 5.806], [8.911, 2.339, 9.103], [8.601, 8.704, 9.402], [3.622, 2.554, 6.013], [1.877, 7.9, 10.006], [4.792, 1.629, 11.771], [7.628, 9.245, 11.968], [6.201, 0.14, 6.338], [4.479, 6.776, 9.005], [0.79, 9.328, 13.853], [0.253, 1.194, 10.476], [4.22, 1.172, 8.658], [3.075, 1.348, 9.822], [7.399, 4.626, 5.402], [4.439, 8.884, 5.464], [8.222, 4.952, 7.849], [5.248, 6.187, 5.367], [5.662, 1.103, 9.42], [1.017, 6.368, 7.843], [5.783, 4.693, 5.785], [9.318, 7.638, 8.471], [9.216, 6.43, 12.21], [10.113, 5.303, 11.525], [3.356, 9.845, 11.357], [3.361, 0.956, 11.373], [9.306, 4.744, 14.715], [8.778, 4.847, 6.302], [6.326, 10.145, 11.695], [7.301, 9.563, 6.841], [8.658, 9.953, 6.062], [0.646, 4.849, 12.699], [4.511, 2.716, 17.664], [10.303, 7.266, 7.227], [7.43, 1.979, 11.265], [10.142, 0.188, 8.158], [4.367, 7.405, 7.532], [8.152, 3.088, 10.327], [7.586, 9.566, 8.444], [0.325, 8.695, 6.573], [10.347, 1.604, 8.925], [0.586, 2.57, 6.298], [9.178, 4.027, 11.111], [6.732, 8.081, 6.439], [9.917, 9.301, 10.108], [4.431, 7.831, 10.237], [8.584, 9.825, 21.429], [5.084, 7.102, 21.629], [1.585, 8.576, 23.014], [8.139, 7.897, 18.678], [3.326, 2.18, 23.438], [-0.169, 0.74, 21.908], [5.078, 4.572, 21.432], [-0.169, 5.988, 21.915], [7.442, 1.635, 15.57], [5.087, 8.575, 23.019], [3.317, 5.405, 19.434], [9.984, 2.4, 16.22], [6.832, 0.738, 21.916], [3.09, 7.429, 15.585], [6.83, 2.178, 23.443], [4.046, 5.086, 16.643], [-0.166, 9.871, 23.382], [1.582, 7.101, 21.626], [2.336, 9.612, 14.305], [7.178, 6.668, 17.395], [1.581, 1.852, 21.622], [4.62, 0.667, 14.79], [8.578, 3.324, 23.019], [1.318, 4.693, 19.331], [1.253, 0.563, 17.701], [1.547, 3.221, 18.023], [3.284, 6.955, 17.485], [3.423, 0.731, 19.757], [1.579, 3.324, 23.016], [6.838, 9.871, 23.392], [6.646, 4.636, 17.336], [8.866, 10.576, 17.569], [3.334, 7.432, 23.438], [6.88, 5.659, 19.703], [5.261, 6.832, 18.026], [5.281, 1.388, 19.163], [8.255, 4.105, 19.404], [-0.122, 1.918, 18.227], [-0.169, 2.177, 23.439], [3.332, 5.989, 21.913], [8.583, 7.102, 21.628], [1.761, 9.975, 19.194], [8.225, 3.704, 16.215], [8.581, 1.855, 21.626], [10.098, 7.034, 17.979], [1.392, 6.101, 17.73], [3.336, 9.874, 23.39], [-0.164, 7.429, 23.443], [8.368, 2.665, 17.98], [8.697, 9.669, 19.394], [5.09, 9.822, 21.433], [5.082, 1.851, 21.629], [10.281, 5.961, 19.785], [8.585, 8.575, 23.016], [6.832, 5.987, 21.917], [8.904, 5.227, 17.724], [2.874, 8.586, 18.439], [3.332, 0.738, 21.912], [6.822, 4.62, 23.393], [1.588, 9.823, 21.429], [6.955, 9.129, 16.016], [5.078, 3.326, 23.018], [10.192, 3.376, 19.662], [8.995, 7.229, 16.263], [5.21, 4.733, 18.845], [8.573, 4.574, 21.435], [6.836, 7.428, 23.444], [1.579, 4.573, 21.432], [5.405, 2.11, 15.86], [10.324, 4.62, 23.389], [3.327, 4.623, 23.39], [6.296, 3.116, 19.564], [6.37, 8.223, 14.642], [10.434, 2.575, 13.634], [7.451, 0.207, 16.614], [10.324, 10.376, 14.697], [3.02, 0.718, 14.19], [2.592, 3.52, 16.339], [6.471, 6.615, 15.362], [3.616, 7.363, 13.941], [0.325, 7.856, 14.154], [0.27, 1.517, 14.958], [5.896, 0.624, 17.359], [0.064, 8.704, 18.971], [6.455, 3.834, 15.035], [2.781, 7.506, 12.425], [2.013, 1.643, 15.331], [9.187, 6.844, 14.168], [1.349, 4.375, 15.168], [6.956, 0.383, 19.769], [4.066, 3.29, 14.908], [10.242, 0.582, 19.82], [4.917, 8.568, 13.815], [4.979, 4.871, 15.087], [4.419, 5.792, 13.733]]}, "run_times": ["melt and quench of 2 cells with the learned potential PET-MAD, 64 runs (167 atoms): 2,068 to 11,118 s each on 4 vCPUs (AMD EPYC, Intel Xeon).", "r²SCAN relaxation, 128 runs (167 atoms): 99 to 1,210 s each on 16 vCPUs (AMD EPYC, Intel Xeon).", "HSE06 single point, 4 runs (167 atoms): 429 to 736 s each on 16 vCPUs (AMD EPYC)."]}